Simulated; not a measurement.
{"formula": "NH4CoPO4·H2O", "space_group": "Pnma", "property": "band gap and magnetic moments under pressure", "method": {"name": "r²SCAN+U+rVV10 (U = 2.3 eV on Co), from cells of slightly less and more volume with the shape and atoms relaxed, at 0 K", "program": "dft", "known_error": "In our tests of r²SCAN on nine mostly stiff crystals without moments, the gap's dE/d ln V was on average 1.0 eV from the measured one and its dE/dP 7 meV per GPa, though a soft crystal's error per GPa can be many times that, and those tests say nothing of a magnet's slopes."}, "notes": ["Its molecules, chains or layers are only weakly bound to one another, so the modulus, and any slope per GPa, is rough.", "The remaining notes are on the crystal's structure and ground state.", "In our tests on oxides, the gap in r²SCAN with a U missed measured ones by 0.5 eV on average, and was about as often too wide as too narrow.", "r²SCAN+U+rVV10 can choose the wrong magnetic order, or give one to a crystal that really has none."], "caution": "Some of these results are doubtful; see the notes after them.", "values": {"gap_slope_with_pressure_meV_per_GPa": -13.3, "gap_slope_with_log_volume_eV": 0.74, "least_direct_gap_slope_with_log_volume_eV": 0.68, "log_moment_slope_with_log_volume": 0.03, "hydrostatic_bulk_modulus_GPa": 55.9}, "structure": {"cell": {"a": 17.42, "b": 5.594, "c": 4.752}, "sites": [["N", "4c", 0.014, 0.25, 0.2434], ["H", "4c", 0.4778, 0.25, 0.4315], ["H", "4c", 0.4818, 0.25, 0.071], ["H", "8d", 0.0472, 0.0982, 0.2408], ["H", "8d", 0.155, 0.1111, 0.8164], ["Co", "4c", 0.2371, 0.25, 0.3897], ["P", "4c", 0.3467, 0.25, 0.817], ["O", "4c", 0.1474, 0.25, 0.6947], ["O", "4c", 0.333, 0.25, 0.1319], ["O", "4c", 0.4335, 0.25, 0.7567], ["O", "8d", 0.1914, 0.5302, 0.1692]], "relaxed_in": "r²SCAN+U+rVV10 (U = 2.3 eV on Co)", "starting_structure": "a calculated one from the Materials Project"}, "ground_state": {"method": "r²SCAN+U+rVV10", "program": "dft", "energy_above_hull_meV_per_atom": 0, "band_gap_eV": 3.43, "magnetic_order": "antiferromagnetic"}, "notes_on_the_results": {"notes": ["With 2% less and more volume (steps of 0.02 in ln V), and the shape and atoms relaxed, in the same magnetic order, the pressure changes by +1.17 and −1.07 GPa, which is a bulk modulus of 55.9 GPa. Each 1% of volume changes a by 0.52%, b by 0.18% and c by 0.29%.", "The r²SCAN+U+rVV10 gap changes by −16 meV when squeezed and by +14 meV when stretched, so dE/d ln V is 0.74 eV and dE/dP is −13.3 meV per GPa.", "The least direct gap changes by −14 meV when squeezed and by +13 meV when stretched, so its dE/d ln V is 0.68 eV and its dE/dP is −12.2 meV per GPa.", "The integral of the spin density's size, which is 0.21 μB per atom, changes by −0.06% when squeezed and by +0.06% when stretched, so d ln m/d ln V is 0.03.", "Its elastic constants didn't settle whether the structure is mechanically stable, and these results are for it with its symmetry kept.", "A slope of under 1 eV in the volume is within the method's error, so even its sign is unsure."]}, "run_times": {"this_property": ["r²SCAN+U+rVV10 relaxation in a fixed cell, 6 runs (56 atoms, 100 k-points, spin-polarised): from 95 s (2 steps) to 3.9 min (7 steps) on 16 vCPUs (AMD EPYC), summing to 16 min.", "r²SCAN+U+rVV10 single point with band energies, 3 runs (56 atoms, 100 k-points, bands at 36 k-points, spin-polarised): 53 to 69 s each on 16 vCPUs (AMD EPYC), summing to 3.0 min.", "Together these used 5.0 vCPU-hours."]}}